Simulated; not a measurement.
{"property": "adsorption energy", "adsorbate": "SiH3(NiPr2)", "adsorbate_name": "(diisopropylamino)silane", "adsorbate_formula": "C6H17NSi", "surface": "Mo(110), with half a layer of O in threefold hollows (2×1)", "series": ["Adsorption of the monoaminosilanes on Mo(110), with half a layer of O in threefold hollows (2×1), changing the amino group", "Adsorption of SiH3(NiPr2) on metals with adsorbed O, changing the metal, with its usual cover of O", "Adsorption of SiH3(NiPr2) on the metals, nitrides and oxides that meet in selective deposition, changing the surface"], "definition": "The energy of the slab with one adsorbate, less those of the relaxed clean slab and the free adsorbate, so that a negative one means binding. It has no zero-point, thermal or spin–orbit term.", "method": "Plane-wave PAW DFT, with a dipole correction and Gaussian smearing of 0.2 eV, extrapolated to none. r²SCAN+rVV10 relaxed the slabs at a cutoff of 570 eV with a Γ-centred 3×3 mesh. rev-vdW-DF2 and vdW-DF2 each relaxed the lowest structure and its references again, with no search of its own (so a looser form may be lower in it) and with the slab scaled to its own lattice, at 510 eV (570 for vdW-DF2). The free adsorbate is in a box, at Γ with 0.01 eV of smearing, relaxed from a conformer that the learned potential OrbMol chose. The DFT code's cutoffs are the middle of a smooth edge, and its single points have its search for lower electronic states. The slab's runs have no spin.", "slab": "The slab was cut from the bulk crystal, with 4 atomic layers. The lowest 2 are held at the bulk's places. Its cell has 64 Mo and 8 O, and one adsorbate on one side, which is 0.89 per nm².", "search": "The learned potential PET-MAD with D3 and another learned potential proposed poses from 240 starts and 48 further moves. DFT took a few steps in 13 trials, and went on to relax 7. The search was for the whole molecule, and didn't look for its reactions, whose products may lie much lower. Starts were put in contact, so a barrier may lie between the gas and a structure here.", "known_errors": "This sort of face wasn't checked against measurements. On others r²SCAN+rVV10 mostly bound small adsorbates too strongly, with mean errors of 23% for atoms, radicals and CO on bare metals, 31% for other molecules there and 41% on bare conducting compounds. Against the RPA on its own structures, on Cu, Ru, Mo and TiN, r²SCAN+rVV10 bound molecules more strongly by 0.42 eV on average (44%, in 38 cases), and atoms and radicals by 0.45 eV (12%, in 17). rev-vdW-DF2 did so by 21% and 13%. In 70 random cases, two searches that were at least as thorough as this one differed by over 0.05 eV in five (by up to 1.2 eV, or about 50%), and in a sixth only one of them found a minimum with the molecule whole. So a lower structure is missed in a few per cent or more. In 25 cases, 1.3 to 2 times the area moved the energy by 0.02 eV on average (1%), and 0.19 at most. On ten metallic faces two more held layers moved CO's and O's energies by 0.06 eV on average (2%), and by 0.13 at most.", "notes": ["The pattern of O is borrowed from W(110)."], "adsorption_energy_eV": {"r²SCAN+rVV10": -1.16, "rev-vdW-DF2": -1.04, "vdW-DF2": -0.82}, "agreement": "The 3 functionals agree on the sign. They span 0.34 eV, or 29% of r²SCAN+rVV10's value.", "lower_product_from_another_start": {"about": "So in r²SCAN+rVV10 the whole adsorbate is at best metastable. The barrier to this wasn't calculated and may be high, and other products may lie lower.", "binding": "It is split into C6H16NSi (bonded to the surface's O) and H (bonded to the surface's Mo). Within the adsorbate 1 Si–H bond opened.", "energy_from_the_same_zero_eV": {"r²SCAN+rVV10": -2.2, "rev-vdW-DF2": -1.91, "vdW-DF2": -1.53}}, "log10_of_the_desorption_rate_per_s": {"about": "Only an estimate, which takes the binding energy for the barrier. Its prefactor of 1e16 per second is assumed, and could be off by two or three powers of ten. Each 0.1 eV of error in the energy is about another, and r²SCAN+rVV10 mostly binds too strongly, so the true rate is probably higher, and may lie outside the range. A reaction may come first.", "150 °C": {"r²SCAN+rVV10": 2, "range_over_the_functionals": [2, 6]}, "300 °C": {"r²SCAN+rVV10": 6, "range_over_the_functionals": [6, 9]}}, "in_r²SCAN+rVV10": {"geometry": {"about": "A bond here is a distance within 0.4 Å of the sum of two covalent radii, or 0.3 Å with H.", "binding": "1 of its H is bonded to 1 Mo of the surface.", "bonds_to_the_surface": {"adsorbate H (which had bonds to 1 Si) to surface Mo (which had 1 O among its neighbours)": {"ang": [1.93], "bond_index_ICOBI": [0.19]}}, "height_of_its_lowest_Si_over_the_outermost_O_ang": 2.06, "its_most_changed_bonds_free_and_adsorbed_ang": {"Si–H": [[1.495, 1.603], [1.484, 1.47], [1.485, 1.475]], "Si–N": [[1.715, 1.695]]}, "largest_move_in_the_slab_but_for_H_ang": {"Mo": 0.1}, "shortest_distance_to_its_periodic_images_ang": 5.31}, "parts_of_the_energy_eV": {"straining_the_slab": 0.09, "straining_the_adsorbate": 0.19, "between_its_periodic_images_without_the_slab": -0.01, "joining_the_two_in_those_shapes": -1.43}, "rVV10's_term_within_the_whole_eV": -0.57, "bader_charges_e": {"net_on_the_adsorbate's_atoms": 0.14, "at_its_closest_bonds_before_and_after": {"adsorbate H (which had bonds to 1 Si)": [-0.71, -0.67], "surface Mo (which had 1 O among its neighbours)": [0.37, 0.44]}}, "dipole_of_the_free_adsorbate_debye": 1.41, "work_function_clean_and_covered_eV": [5.17, 4.16], "d_band_centre_of_the_clean_site_from_the_fermi_level_eV": {"Mo": -0.37}, "structure": {"about": "In Å, from the slab's nearest atom, with z along the outward normal.", "cell_ang": [[10.891, 0.0, 0.0], [-3.63, 10.268, 0.0], [0.0, 0.0, 29.0]], "adsorbate": ["Si -0.27 0.22 3.17", "H -0.88 -0.07 1.71", "H 0.99 -0.54 3.27", "H -0.18 1.69 3.18", "C -2.68 1.02 5.94", "C -2.63 0.47 4.52", "C -3.91 -0.29 4.17", "N -1.41 -0.32 4.30", "C -1.33 -1.65 4.96", "C -1.33 -2.78 3.94", "C -0.13 -1.73 5.90", "H -2.72 0.20 6.67", "H -1.80 1.62 6.16", "H -3.57 1.63 6.09", "H -2.56 1.32 3.83", "H -4.12 -1.08 4.89", "H -3.84 -0.73 3.17", "H -4.76 0.40 4.18", "H -2.23 -1.74 5.57", "H -0.44 -2.73 3.30", "H -2.21 -2.72 3.29", "H -1.33 -3.75 4.43", "H -0.14 -0.91 6.62", "H -0.14 -2.68 6.44", "H 0.81 -1.69 5.34"], "nearest_atoms_of_the_slab": ["Mo 0.00 0.00 0.00", "O -3.11 -1.70 1.10", "Mo -2.60 -0.06 -0.03", "O -4.01 0.88 1.10", "O 1.50 0.91 1.14", "O -2.21 -4.27 1.10", "O 2.35 -1.69 1.12", "O 0.53 3.44 1.09", "Mo -1.68 -2.64 -0.03", "Mo -0.89 2.63 -0.11", "Mo 0.92 -2.52 -0.07", "Mo -5.44 0.05 -0.08", "Mo -4.53 -2.52 -0.08", "Mo 2.86 -0.06 -0.02"]}}, "as_the_other_functionals_relaxed_it": {"rev-vdW-DF2": {"lattice_longer_by_percent": 0.1, "bond_from_its_H_to_Mo_ang": 1.94}, "vdW-DF2": {"lattice_longer_by_percent": 2.7, "bond_from_its_H_to_Mo_ang": 2.05}}, "orbital_levels_from_the_vacuum_eV": {"about": "An empty level within 1.2 eV of the vacuum is left out.", "r²SCAN+rVV10": {"free_adsorbate": {"highest_filled": -5.15}}}, "runs_below": "They are those on the slab with its adsorbate, and any that ran out of memory. The references' had like inputs, and are left out with their warnings. The first steps were stopped after six on purpose, which the DFT code can call a failure.", "run_times": ["relaxations with a learned potential, and not DFT (97 atoms): 47 s on one shared H100.", "search for poses with the learned potential PET-MAD-S 1.6.0 and D3 (97 atoms): 1,001 s on 16 vCPUs (Intel Xeon).", "r²SCAN+rVV10 first steps from several poses in the DFT code, 4 runs (97 atoms): 1,595 to 3,716 s each on 8 vCPUs (AMD EPYC, Intel Xeon).", "r²SCAN+rVV10 relaxation, 7 runs (97 atoms): 304 to 2,762 s each on 8 vCPUs (AMD EPYC, Intel Xeon).", "r²SCAN+rVV10 single point, 4 runs (97 atoms): 217 to 474 s each on 16 vCPUs (AMD EPYC, Intel Xeon).", "run in the DFT code that needed more memory, 3 runs: 96 to 353 s each on 8 vCPUs (AMD EPYC).", "rev-vdW-DF2 relaxation, 2 runs (97 atoms): 1,440 to 2,622 s each on 8 vCPUs (AMD EPYC, Intel Xeon).", "rev-vdW-DF2 single point, 2 runs (97 atoms): 80 to 210 s each on 16 vCPUs (Intel Xeon).", "vdW-DF2 relaxation, 2 runs (97 atoms): 696 to 929 s each on 16 vCPUs (Intel Xeon).", "vdW-DF2 single point, 2 runs (97 atoms): 87 to 122 s each on 16 vCPUs (AMD EPYC, Intel Xeon)."]}